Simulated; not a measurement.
{"formula": "TlAg2AuBr8", "space_group": "P-1", "property": "orbital make-up of the electronic states", "method": {"name": "r²SCAN+rVV10, with Löwdin's projections of the states", "program": "our DFT code", "known_error": "In our tests on 61 crystals, our DFT code and VASP agreed within 0.05 eV on a centre and 1 point on a share nine times in ten, but another choice of orbitals often changes a share by 10 to 60% of itself, and typically moves a centre by 0.1 eV, or by 0.3 for an early metal's d and 0.7 for a metal's p."}, "notes": ["Our DFT code projects the states on free atoms' orbitals, made orthogonal by Löwdin's method, and our own script averages over energy, so counts and shares are approximate.", "A shell's centre is the mean energy of the middle 80% of its filled states, over all its element's atoms, and its marks are the means around their 10% and 90% points. Its count includes its share of the bonds, so a formally empty shell has one too.", "Energies are from the valence-band top, and states are counted down to −12 eV, or −17 for Tl 6s, Tl 6p and Br 4p. A shell may have gaps between its marks, so its centre is a mean and needn't be a level. Weight in a distant band can pull a mark far out, and the centre too.", "The shares of the highest filled and the lowest empty state are means over any states that are degenerate with them. Those within 0.3 eV can differ, since a flatter band nearby can outweigh that state.", "The rest of the states lies in shells that aren't named, such as most elements' outer s, or in no orbital, as between the atoms. Most metals' empty p shells aren't projected on, so their neighbours' counts and shares take in part of that weight.", "These states are calculated without spin–orbit coupling, which would split Au 5d, Br 4p and Tl 6p.", "The remaining notes are on the crystal's structure and ground state.", "r²SCAN+rVV10 puts Cu's and Ag's filled d levels too high, so such a compound's gap is typically 1 to 2 eV too narrow, and can close."], "values": {"filled_shells": {"Tl 6s": {"electrons_per_atom": 1.2, "centre_eV": -6.05, "lower_mark_eV": -10.4, "upper_mark_eV": -4.0}, "Tl 6p": {"electrons_per_atom": 1.4, "centre_eV": null, "lower_mark_eV": null, "upper_mark_eV": -1.7}, "Ag 4d": {"electrons_per_atom": 9.9, "centre_eV": -2.04, "lower_mark_eV": -3.3, "upper_mark_eV": -0.5}, "Au 5d": {"electrons_per_atom": 9.2, "centre_eV": -4.07, "lower_mark_eV": -5.6, "upper_mark_eV": -1.7}, "Br 4p": {"electrons_per_atom": 5.3, "centre_eV": -2.09, "lower_mark_eV": -4.4, "upper_mark_eV": -0.4}}, "shares_within_0.3_eV_of_the_valence_band_top_percent": {"Br 4p": 69, "Ag 4d": 27, "Au 5d": 2, "the rest": 2}, "shares_within_0.3_eV_of_the_conduction_band_bottom_percent": {"Br 4p": 66, "Au 5d": 24, "Tl 6s": 4, "Ag 4d": 2, "Tl 6p": 1, "the rest": 4}, "shares_of_the_highest_filled_state_percent": {"Br 4p": 76, "Ag 4d": 20, "Au 5d": 3, "the rest": 1}, "shares_of_the_lowest_empty_state_percent": {"Br 4p": 64, "Au 5d": 22, "Tl 6s": 7, "Ag 4d": 3, "the rest": 4}}, "structure": {"cell": {"a": 6.748, "b": 6.563, "c": 8.494, "alpha": 96.95, "beta": 96.25, "gamma": 106.53}, "sites": [["Tl", "1a", 0, 0, 0], ["Ag", "2i", 0.457, 0.6994, 0.1804], ["Au", "1b", 0, 0, 0.5], ["Br", "2i", 0.0652, 0.7056, 0.1773], ["Br", "2i", 0.1208, 0.8013, 0.6994], ["Br", "2i", 0.3566, 0.2509, 0.525], ["Br", "2i", 0.4075, 0.2451, 0.0956]], "relaxed_in": "r²SCAN+rVV10", "starting_structure": "a calculated one from the Alexandria database"}, "ground_state": {"method": "r²SCAN+rVV10", "program": "our DFT code", "energy_above_hull_meV_per_atom": 28, "magnetic_order": "none"}, "notes_on_the_results": {"notes": ["Part of Tl 6p lies far down, among the s bands, which pull its lower mark down to −14.6 eV, and can pull its centre too, which comes out at −6.53 eV, so neither is given as a value."]}, "run_times": {"this_property": ["Our DFT code, r²SCAN+rVV10 single point with density of states (12 atoms, 100 k-points, 567-point k-mesh for the density of states): 44 s on 16 vCPUs (Intel Xeon)."]}}